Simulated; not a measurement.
{"formula": "Ga3O3N", "space_group": "P1", "property": "refractive index and optical absorption", "method": {"name": "r²SCAN by independent particles, moved to HSE06's gap, without excitons, local fields, phonons or spin–orbit coupling", "program": "dft", "known_error": "In our tests on 54 crystals with direct gaps over 1.2 eV, it missed the refractive index measured below the gap by 3% on average, while Abbe numbers were about a quarter too high, and absorption near the edge was often only half the measured."}, "notes": ["The onsets share the error of HSE06's gap. In our tests on 31 oxides and halides of Zn, Cd, Ga, In, Ge, Sn or Sb, HSE06's gap was nearly always narrower than the measured one, by 0.55 eV on average.", "The remaining notes are on the crystal's structure and ground state.", "The gap in r²SCAN is typically 20 to 30% too narrow, by our tests."], "caution": "The crystal's structure or ground state is in some doubt; see the notes after the results.", "structure": {"cell": {"a": 6.086, "b": 8.268, "c": 8.33, "alpha": 60.58, "beta": 89.37, "gamma": 89.23}, "sites": [["Ga", "1a", 0, 0, 0], ["Ga", "1a", 0.0007, 0.3965, 0.9453], ["Ga", "1a", 0.006, 0.3357, 0.5935], ["Ga", "1a", 0.2069, 0.1692, 0.3393], ["Ga", "1a", 0.2132, 0.7488, 0.4132], ["Ga", "1a", 0.2177, 0.8167, 0.7653], ["Ga", "1a", 0.5166, 0.4741, 0.014], ["Ga", "1a", 0.5167, 0.8295, 0.0805], ["Ga", "1a", 0.5187, 0.4128, 0.4288], ["Ga", "1a", 0.7122, 0.6528, 0.5982], ["Ga", "1a", 0.7166, 0.0004, 0.6754], ["Ga", "1a", 0.7242, 0.0773, 0.2539], ["O", "1a", 0.0876, 0.2446, 0.8383], ["O", "1a", 0.2201, 0.908, 0.5117], ["O", "1a", 0.2359, 0.8672, 0.1587], ["O", "1a", 0.2419, 0.5614, 0.892], ["O", "1a", 0.2455, 0.2926, 0.4758], ["O", "1a", 0.4704, 0.6069, 0.4878], ["O", "1a", 0.4711, 0.8939, 0.8303], ["O", "1a", 0.4717, 0.2292, 0.2072], ["O", "1a", 0.5277, 0.5728, 0.1744], ["O", "1a", 0.7101, 0.9081, 0.5112], ["O", "1a", 0.9759, 0.5947, 0.5077], ["O", "1a", 0.9768, 0.9146, 0.8228], ["N", "1a", 0.7372, 0.9465, 0.1254], ["N", "1a", 0.7401, 0.2538, 0.5609], ["N", "1a", 0.74, 0.5252, 0.8482], ["N", "1a", 0.9729, 0.2228, 0.1914]], "relaxed_in": "r²SCAN", "starting_structure": "a calculated one from the Alexandria database"}, "values": {"refractive_index_at_long_wavelengths": 1.86, "electronic_permittivity": 3.47, "refractive_index_at_589_nm": 1.91, "refractive_index_at_589_nm_by_polarisation": {"at 20° from a": 1.91, "at 38° from b": 1.91, "at 16° from c": 1.92}, "birefringence_at_long_wavelengths": 0.013, "birefringence_at_589_nm": 0.016, "abbe_number": null, "onset_of_direct_absorption_at_1_per_μm_eV": 2.88, "onset_above_band_gap_eV": 0.29, "onset_of_direct_absorption_at_10_per_μm_eV": 4.76, "direct_absorption_at_589_nm_per_μm": 0, "efficiency_of_an_ideal_solar_cell_0.5_μm_thick_by_direct_absorption_percent": 6.7}, "ground_state": {"method": "r²SCAN", "program": "dft", "energy_above_hull_meV_per_atom": 82, "magnetic_order": "none"}, "notes_on_the_results": {"notes": ["Every transition is moved up by 0.95 eV, which makes the least direct gap 2.59 eV, as in HSE06. That is also its band gap.", "The transition across r²SCAN's least direct gap, at Γ, is weak: its Kane energy 2|p|²/m is 0.43 eV, as a mean over polarisations. The first transition at that point whose mean Kane energy is 1 eV or more lies 1.24 eV higher.", "Some polarisation reaches 1 per μm at 2.64 eV, and at 3.69 eV all of them do, a spread of 1.06 eV. The first polarisation lies at 32° from c and the last at 8° from a, 78° apart.", "The mean index rises by 0.0529 from 656 to 486 nm, for an Abbe number of 17.3, which doesn't count, since the crystal absorbs at or near those wavelengths.", "Sunlight (AM1.5G) offers 5.1 mA/cm² above the band gap of 2.59 eV, of which a film 500 nm thick on a mirror, with no reflection at its front, absorbs 3.2. With only the radiative loss of a perfect absorber with that gap, a film's efficiency would be 6.7%.", "The remaining notes are on the crystal's structure and ground state.", "Another structure of this formula, one from the Materials Project in space group R-3m, lies 33 meV per atom below the crystal."]}, "run_times": {"this_property": ["HSE06 single point with band energies (28 atoms, 36 k-points, bands at 7 k-points): 1.9 min on 32 vCPUs (Intel Xeon).", "r²SCAN single point with independent-particle optics (28 atoms, 60 k-points, 204 bands, k·p interpolation between the k-points): 72 s on 16 vCPUs (Intel Xeon).", "r²SCAN single point with independent-particle optics (28 atoms, 60 k-points, 1 k-point for the optics, 40 empty bands): 58 s on 16 vCPUs (Intel Xeon).", "Together these used 94 vCPU-minutes."]}}